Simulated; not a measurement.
{"formula": "Y4PdAl3", "space_group": "P4/mmm", "property": "optical response and colour of a metal", "method": {"name": "r²SCAN", "program": "dft", "known_error": "In our tests on 21 metals, its reflectance near 633 nm missed the measured one by 4 percentage points in the median, but by 19 to 28 in copper, TiN and AuAl₂, and in an earlier test by 38 in VN."}, "notes": ["The spectrum is that of independent particles, without local fields or spin–orbit coupling. The free electrons' damping isn't calculated, but taken as 0.1 eV. The transitions between bands are smeared by 0.1 eV, and their lifetimes, which would smooth peaks and dips, are left out.", "A reflectance is a flat surface's at normal incidence, and the colour is that of its mirror reflection in daylight. They and ε are means over polarisations. The film is free-standing and has that mean ε, and the sunlight is AM1.5G. The sphere is far smaller than the wavelength, and a value for a range is a mean over photon energy.", "The lowest plasmon is taken as the first energy at which ε₁ rises through zero with an ε₂ under 2, or under 5 if that zero is sharp. The strongest peak of energy loss can lie far higher. Over 8 eV ε₁ often grazes zero, so the plasmon can be many eV wide, and another zero could have counted. Its energy hasn't been tested against measurement."], "values": {"unscreened_plasma_energy_of_free_electrons_eV": 3.19, "least_unscreened_plasma_energy_over_polarisations_eV": 2.3, "polarisation_of_plasmon_and_onset": "across c", "lowest_plasmon_eV": 13.0, "interband_onset_eV": null, "reflectance_percent": {"450 nm": 55, "550 nm": 59, "633 nm": 61, "650 nm": 61}, "permittivity_at_633_nm": {"ε1": -3.0, "ε2": 28}, "interband_ε2": {"0.5 eV": 25, "0.75 eV": 31, "1 eV": 38, "1.25 eV": 28, "1.5 eV": 29, "2 eV": 27, "3 eV": 14, "5 eV": 6.0}, "plasmonic_quality_−ε1/ε2_at_633_nm": 0.11, "colour_CIELAB": {"L*": 81, "a*": 1, "b*": 4, "C*": 4}, "sunlight_absorbed_by_an_opaque_piece_percent": 42, "daylight_through_a_10_nm_film_percent": 21, "width_of_hyperbolic_range_eV": 0.0, "absorption_of_a_small_sphere_in_water_um2_per_um3": {"400 to 700 nm": 15, "700 to 1350 nm": 4.1}, "mean_interband_ε2_from_800_to_2500_nm": 31}, "structure": {"cell": {"a": 3.578, "c": 14.332}, "sites": [["Y", "2g", 0, 0, 0.1176], ["Y", "2g", 0, 0, 0.3726], ["Pd", "1c", 0.5, 0.5, 0], ["Al", "1d", 0.5, 0.5, 0.5], ["Al", "2h", 0.5, 0.5, 0.2461]], "relaxed_in": "r²SCAN", "starting_structure": "a calculated one from the Alexandria database"}, "ground_state": {"method": "r²SCAN", "program": "dft", "energy_above_hull_meV_per_atom": 42, "magnetic_order": "none"}, "notes_on_the_results": {"notes": ["The free electrons' plasma energy is 3.19 eV (3.6 across c and 2.3 along c). The plasmon is given for light polarised across c, where the crystal conducts best. That polarisation's ε₁ first rises through zero at 0.60 eV, but with an ε₂ of 22 that is too damped to count as a plasmon. The lowest zero that is sharp, or has little loss, is the plasmon at 13.00 eV.", "Up to 8 eV, the mean ε₂ of the transitions between bands has a local peak of 38 at 1.0 eV. For light polarised across c, the ε₂ of the transitions between bands is already over 1 at 0.3 eV, the lowest energy that is looked at, so no onset is given. A clear window, in which it stays under 1 just above the plasmon, is looked for only where the plasmon lies under 5 eV.", "The absorption of a small sphere of it in water has no strong, clear peak between 0.5 and 5 eV, but rises to 89 μm² per μm³ by 5 eV. The sphere's plasmon needs ε₁ near −3.5 and a small ε₂.", "From 1.53 eV to 1.90 eV, ε₁ is negative for one polarisation and positive for another, and that is the widest of several such stretches. But to count as hyperbolic it has to be larger in size than ε₂ in both, and no such range is 0.05 eV wide. Within that stretch it comes nearest at 1.78 eV, where ε is 4.3 + 32i across c and −3.8 + 28i along c."]}, "run_times": {"this_property": ["r²SCAN single point with independent-particle optics (8 atoms, 324 k-points, 162-point k-mesh for the optics, 116 bands, k·p interpolation between the k-points): 64 s on 4 vCPUs (AMD EPYC)."]}}